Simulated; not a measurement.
{"formula": "C22H16AgN2O8S8", "space_group": "P-1", "property": "electric field gradients and quadrupole couplings", "method": {"name": "r²SCAN+rVV10", "program": "dft", "known_error": "In our tests on 74 crystals, 83 quadrupole couplings of various elements lay typically 10% from the measured ones, and within 25% four times in five, though small ones can be far off."}, "notes": ["The gradients are for atoms at rest. Vzz is the tensor's principal value of largest size. A coupling is the size of eQVzz/h, for the isotope's tabulated quadrupole moment Q (Stone, IAEA, INDC(NDS)-0833, 2021). A site's number counts its element's sites in the structure's order.", "Our tests had no ²H, and no ¹⁴N in a molecule. Where water or a CH₃, NH₃ or NH₄ group turns, a measured coupling is an average, and can be far smaller."], "caution": "Some of these results are doubtful; see the notes after them.", "values": {"sites": {"Ag": {"Vzz_1e21_V_per_m2": -37.5, "asymmetry": 0.06}, "C1": {"Vzz_1e21_V_per_m2": -5.65, "asymmetry": 0.02}, "C2": {"Vzz_1e21_V_per_m2": 2.23, "asymmetry": 0.42}, "C3": {"Vzz_1e21_V_per_m2": 2.43, "asymmetry": 0.49}, "C4": {"Vzz_1e21_V_per_m2": 4.82, "asymmetry": 0.14}, "C5": {"Vzz_1e21_V_per_m2": 5.08, "asymmetry": 0.27}, "C6": {"Vzz_1e21_V_per_m2": 2.42, "asymmetry": 0.55}, "C7": {"Vzz_1e21_V_per_m2": 2.3, "asymmetry": 0.45}, "C8": {"Vzz_1e21_V_per_m2": 5.12, "asymmetry": 0.3}, "C9": {"Vzz_1e21_V_per_m2": 4.96, "asymmetry": 0.2}, "C10": {"Vzz_1e21_V_per_m2": 2.17, "asymmetry": 0.2}, "C11": {"Vzz_1e21_V_per_m2": 2.24, "asymmetry": 0.28}, "O1": {"Vzz_1e21_V_per_m2": 17.1, "asymmetry": 0.95, "isotope": "17O", "quadrupole_coupling_size_MHz": 10.6, "highest_NQR_line_MHz": 2.83}, "O2": {"Vzz_1e21_V_per_m2": 17.1, "asymmetry": 0.92, "isotope": "17O", "quadrupole_coupling_size_MHz": 10.6, "highest_NQR_line_MHz": 2.84}, "O3": {"Vzz_1e21_V_per_m2": 17.0, "asymmetry": 0.97, "isotope": "17O", "quadrupole_coupling_size_MHz": 10.5, "highest_NQR_line_MHz": 2.8}, "O4": {"Vzz_1e21_V_per_m2": 17.0, "asymmetry": 0.94, "isotope": "17O", "quadrupole_coupling_size_MHz": 10.5, "highest_NQR_line_MHz": 2.81}, "N": {"Vzz_1e21_V_per_m2": -9.27, "asymmetry": 0.04, "Vzz_axis": "towards a neighbouring C", "isotope": "14N", "quadrupole_coupling_size_MHz": 4.58, "highest_NQR_line_MHz": 3.48}, "H1": {"Vzz_1e21_V_per_m2": 2.65, "asymmetry": 0.09, "isotope": "2H", "quadrupole_coupling_size_MHz": 0.183, "highest_NQR_line_MHz": 0.141}, "H2": {"Vzz_1e21_V_per_m2": 2.71, "asymmetry": 0.08, "isotope": "2H", "quadrupole_coupling_size_MHz": 0.187, "highest_NQR_line_MHz": 0.144}, "H3": {"Vzz_1e21_V_per_m2": 2.66, "asymmetry": 0.07, "isotope": "2H", "quadrupole_coupling_size_MHz": 0.184, "highest_NQR_line_MHz": 0.141}, "H4": {"Vzz_1e21_V_per_m2": 2.67, "asymmetry": 0.08, "isotope": "2H", "quadrupole_coupling_size_MHz": 0.185, "highest_NQR_line_MHz": 0.142}, "H5": {"Vzz_1e21_V_per_m2": 2.62, "asymmetry": 0.09, "isotope": "2H", "quadrupole_coupling_size_MHz": 0.181, "highest_NQR_line_MHz": 0.14}, "H6": {"Vzz_1e21_V_per_m2": 2.65, "asymmetry": 0.07, "isotope": "2H", "quadrupole_coupling_size_MHz": 0.183, "highest_NQR_line_MHz": 0.141}, "H7": {"Vzz_1e21_V_per_m2": 2.69, "asymmetry": 0.07, "isotope": "2H", "quadrupole_coupling_size_MHz": 0.186, "highest_NQR_line_MHz": 0.143}, "H8": {"Vzz_1e21_V_per_m2": 2.59, "asymmetry": 0.08, "isotope": "2H", "quadrupole_coupling_size_MHz": 0.179, "highest_NQR_line_MHz": 0.138}, "S1": {"Vzz_1e21_V_per_m2": -21.1, "asymmetry": 0.86, "isotope": "33S", "quadrupole_coupling_size_MHz": 35.5, "highest_NQR_line_MHz": 19.8}, "S2": {"Vzz_1e21_V_per_m2": -20.9, "asymmetry": 0.88, "isotope": "33S", "quadrupole_coupling_size_MHz": 35.0, "highest_NQR_line_MHz": 19.6}, "S3": {"Vzz_1e21_V_per_m2": -20.8, "asymmetry": 0.88, "isotope": "33S", "quadrupole_coupling_size_MHz": 35.0, "highest_NQR_line_MHz": 19.6}, "S4": {"Vzz_1e21_V_per_m2": -21.2, "asymmetry": 0.87, "isotope": "33S", "quadrupole_coupling_size_MHz": 35.5, "highest_NQR_line_MHz": 19.9}}}, "structure": {"cell": {"a": 3.944, "b": 10.092, "c": 16.586, "alpha": 96.95, "beta": 91.42, "gamma": 98.38}, "sites": [["Ag", "1a", 0, 0, 0], ["C", "2i", 0.053, 0.8052, 0.9631], ["C", "2i", 0.3646, 0.64, 0.2623], ["C", "2i", 0.3589, 0.1615, 0.3554], ["C", "2i", 0.4047, 0.1191, 0.2169], ["C", "2i", 0.4185, 0.593, 0.124], ["C", "2i", 0.4181, 0.243, 0.7374], ["C", "2i", 0.4297, 0.7204, 0.6446], ["C", "2i", 0.4502, 0.2703, 0.218], ["C", "2i", 0.4792, 0.7441, 0.1248], ["C", "2i", 0.4857, 0.7328, 0.412], ["C", "2i", 0.5001, 0.75, 0.4952], ["O", "2i", 0.2269, 0.0799, 0.2879], ["O", "2i", 0.2358, 0.5577, 0.1953], ["O", "2i", 0.3056, 0.1911, 0.8049], ["O", "2i", 0.3322, 0.665, 0.7119], ["N", "2i", 0.0772, 0.692, 0.9458], ["H", "2i", 0.2045, 0.3077, 0.2222], ["H", "2i", 0.244, 0.0688, 0.1644], ["H", "2i", 0.2375, 0.7849, 0.1275], ["H", "2i", 0.2554, 0.5438, 0.0719], ["H", "2i", 0.3404, 0.4485, 0.8755], ["H", "2i", 0.3488, 0.9183, 0.783], ["H", "2i", 0.385, 0.2288, 0.9285], ["H", "2i", 0.4201, 0.6988, 0.8353], ["S", "2i", 0.2401, 0.5929, 0.356], ["S", "2i", 0.2595, 0.1086, 0.4492], ["S", "2i", 0.2786, 0.6323, 0.5509], ["S", "2i", 0.289, 0.1501, 0.6436]], "relaxed_in": "r²SCAN+rVV10", "starting_structure": "a measured one from the Crystallography Open Database"}, "ground_state": {"method": "r²SCAN+rVV10", "program": "dft", "energy_above_hull_meV_per_atom": 417, "magnetic_order": "none"}, "notes_on_the_results": {"notes": ["By Löwdin's projections, N's p orbital along the axis of Vzz holds 1.51 electrons, and the two across it 1.13 each on average. These counts move charge from anions to cations, so they compare only between sites with like neighbours, and to about 0.03 electron. In our tests such counts followed large changes of a gradient, but not always those of about 10%.", "At Ag, C1, C2, C3, C4, C5, C6, C7, C8, C9, C10, C11, O1, O2, O3, O4, H1, H2, H3, H4, H5, H6, H7, H8, S1, S2, S3 and S4, a coarser mesh of k-points may change the gradient by up to a quarter, or by 0.04 × 10²¹ V/m² where it is small.", "Where the asymmetry is near 1, Vzz's sign and axis say little.", "The remaining notes are on the crystal's structure and ground state.", "The ground state's Fermi level lies about 0.6 eV above a gap of about 0.6 eV, with 3 electrons between them for every 57 atoms, and about 0.4 eV below a gap of about 1.0 eV, with 1 hole between them for every 57 atoms."]}, "run_times": {"this_property": ["r²SCAN+rVV10 single point with electric field gradients, 2 runs (57 atoms): 68 s (96 k-points) and 78 s (195 k-points) on 16 vCPUs (Intel Xeon).", "r²SCAN+rVV10 single point (57 atoms, 160 k-points): 52 s on 16 vCPUs (AMD EPYC).", "Together these used 53 vCPU-minutes."]}}